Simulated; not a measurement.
{"material": "amorphous SiO₂/largely crystalline HfO₂ with an oxide layer of 75% Ag and 25% Ti", "family": "dipole layers between amorphous silica and largely crystalline hafnia", "design": {"dopant": "Ag", "codopant": "Ti", "share": 25}, "added_cations_1e14_per_cm2": {"Ag": 5.44, "Ti": 1.81}, "method": "Learned potentials made this structure. NEP89 quenched the two films, and PET-MAD relaxed them, and then, with every mass set to 25 u, melted the middle of the stack at 5000 K, held it at 3200 K for 4.5 ps, cooled it to 1400 K in 9 ps and then to 100 K, and relaxed it. r²SCAN at 500 eV (PAW, Γ point, dipole correction) then relaxed it for up to 12 steps, towards 0.12 eV/Å. Atoms tagged 0 stayed where the potentials put them, and those tagged 2 moved as one body. The undoped stacks' and crystalline oxides' values were calculated beforehand in the DFT code, with the same PAW files. A threshold shift is the vacuum step of a blank, which is the same stack with a layer of HfO₂, less this stack's.", "check_against_measurements": "This method missed its check: for six elements, differences between mean shifts were 0.32 V off, where 0.25 was allowed and predicting no change gives 0.44. That supports a large change's direction, and not its size. The other quantities are unchecked. No measured shift was compared for Ag. Measured with Ti alone, in other stacks: about +0.25 V for 1 nm of its oxide (Maeng et al., Applied Physics Letters 96, 082905, 2010).", "limits": "There is no silicon channel, gate metal or fixed charge, and the layer was put at the interface by hand. The potentials have no explicit long-range electrostatics. PET-MAD's energies favour large dipoles more than r²SCAN's do, so it probably exaggerates differences between layers. The slab's free faces can set its gap. The melt's height is fixed by an assumed volume for each oxide, which the added thickness mostly repeats.", "note": "This is one small glass. Its step scatters from glass to glass by 0.6 to 1.2 V, depending on the layer, so only the mean of many is a prediction. A state's shares are as the DFT code divides it among the atoms, and another division would give other shares.", "zero_of_the_shifts": "The blank only adds HfO₂ to HfO₂, which should shift nothing, yet its vacuum step lies 0.26 ± 0.05 V from that of the stack with no layer, for an unknown cause. So the zero of these shifts is unsure by about that much, and those from the blank were mostly more negative than the measured ones.", "threshold_shift_of_all_cells_V": {"mean": -0.882, "standard_error": 0.079, "cells": 122, "mean_from_the_stack_with_no_layer": -0.603}, "r2SCAN": {"vacuum_step_hafnia_less_silica_eV": -0.044, "slab_gap_eV": 2.279, "highest_filled_state_shares": {"Si": 0.0, "O": 0.43, "Hf": 0.02, "Ag": 0.55, "Ti": 0.0}, "lowest_empty_state_shares": {"Si": 0.02, "O": 0.38, "Hf": 0.04, "Ag": 0.56, "Ti": 0.0}, "threshold_shift_V": -1.978, "largest_force_left_eV_per_angstrom": 0.118, "dopants": {"Ag": {"effective_coordination_number": 2.76, "oxygen_bond_angstrom": 2.3, "share_of_its_oxygens_on_Si": 0.23, "share_of_its_oxygens_on_Hf": 0.77}, "Ti": {"effective_coordination_number": 4.29, "oxygen_bond_angstrom": 1.851, "share_of_its_oxygens_on_Si": 0.11, "share_of_its_oxygens_on_Hf": 0.89}}, "Si_O_Si_bridges": 46, "oxygens_on_one_Si": 4, "O_O_bonds": 0}, "structure_from_the_learned_potentials": {"cell_angstrom": [10.5, 10.5, 28.0], "elements": "Si O O Si O O Si O O O O O O O O O O O Si Si O Si O O O O Si Si O O Si O O Si Si O Si O Si Si O O O O Si Si O O O O O O O Si Si O O O Si Si Si O O Si O O O Si O O O Si O Hf Hf O Hf O O O Hf O O Hf O O O O O O Hf Hf Hf O O O O Hf O Hf Hf O O Hf Hf O O Hf O Hf Hf O Hf O Hf O Hf O O O O O Hf O O Hf O O O Hf O O O O O O O O O O O Hf O Hf O Ag Ti O Ag Ag O O O Ag O Ti Ag O Ag", "tags": "110110010111001001101111011001000100010100000111100100100011011010001010111222122112212221121211222211121221122221121111221122121121211221221112111111111111111", "positions_angstrom": [[4.008, 9.836, 11.275], [3.535, 6.778, 9.451], [6.627, 9.704, 5.155], [9.553, 1.969, 11.675], [7.565, 6.541, 11.751], [6.718, 4.893, 7.349], [4.509, 2.993, 8.062], [5.904, 2.851, 8.908], [7.6, 8.615, 7.447], [2.656, 2.436, 13.051], [5.104, 5.87, 11.283], [7.511, 9.342, 10.032], [5.556, 5.339, 5.012], [1.045, 4.351, 5.672], [4.288, 9.899, 9.656], [8.348, 3.036, 8.012], [1.243, 9.675, 5.286], [7.266, 4.68, 9.994], [0.977, 6.187, 10.866], [0.204, 8.68, 6.062], [3.843, 8.245, 11.628], [8.78, 9.715, 10.989], [2.639, 0.16, 11.543], [1.061, 7.489, 9.885], [4.457, 6.346, 7.131], [8.482, 0.752, 11.396], [3.747, 6.747, 11.045], [7.862, 9.688, 6.232], [9.864, 2.401, 5.975], [0.861, 4.863, 9.965], [4.021, 10.445, 8.171], [7.293, 3.114, 5.564], [2.915, 6.08, 5.038], [0.794, 3.282, 9.642], [3.371, 5.82, 8.194], [4.822, 3.277, 6.482], [7.117, 3.914, 8.592], [10.119, 9.683, 10.063], [1.555, 5.878, 5.928], [6.585, 6.027, 10.621], [3.652, 4.265, 8.611], [3.831, 10.454, 5.051], [1.917, 5.953, 7.509], [3.85, 1.557, 8.261], [6.113, 4.17, 6.01], [1.975, 1.611, 11.849], [6.476, 7.063, 9.368], [10.237, 6.371, 11.855], [5.159, 10.396, 12.236], [1.891, 1.73, 5.904], [5.171, 9.845, 7.19], [1.961, 2.48, 10.445], [8.015, 0.734, 6.72], [0.844, 2.901, 6.408], [8.904, 7.063, 12.482], [9.223, 9.119, 5.554], [2.683, 10.059, 7.336], [0.941, 3.118, 8.022], [10.454, 8.383, 9.145], [7.614, 8.122, 8.957], [2.395, 0.167, 5.849], [2.398, 6.101, 11.693], [8.942, 8.683, 12.22], [8.362, 2.306, 6.541], [0.417, 1.266, 12.177], [4.749, 7.971, 5.132], [0.517, 7.113, 5.67], [4.431, 6.442, 5.517], [9.098, 7.456, 9.14], [0.293, 8.938, 7.669], [9.88, 2.758, 10.289], [5.069, 9.499, 5.591], [0.198, 5.109, 17.257], [6.332, 2.329, 18.868], [9.426, 0.459, 17.275], [3.756, 9.236, 21.169], [4.873, 7.488, 21.458], [6.238, 0.485, 22.93], [5.407, 2.556, 17.099], [3.754, 5.741, 21.17], [4.871, 0.486, 21.455], [5.436, 8.965, 17.172], [0.496, 2.341, 14.763], [7.537, 9.23, 22.559], [3.756, 2.239, 21.168], [10.392, 7.438, 19.194], [9.006, 5.734, 21.17], [6.282, 2.231, 20.972], [8.681, 0.48, 22.981], [1.047, 5.09, 14.571], [9.855, 5.76, 15.468], [2.288, 9.235, 22.563], [1.38, 5.717, 18.736], [3.432, 3.988, 22.982], [2.522, 2.596, 16.699], [5.08, 4.031, 19.256], [8.681, 3.979, 22.979], [4.871, 3.989, 21.456], [8.686, 7.482, 22.987], [7.533, 2.23, 22.556], [2.24, 3.424, 14.769], [0.6, 9.862, 17.095], [8.235, 5.831, 17.454], [2.285, 2.237, 22.558], [4.017, 7.445, 17.376], [0.989, 3.987, 22.932], [9.008, 9.23, 21.169], [1.355, 9.478, 18.886], [2.781, 5.76, 17.236], [10.125, 7.482, 21.461], [10.121, 3.982, 21.456], [1.036, 9.225, 20.978], [7.536, 5.731, 22.559], [10.354, 0.459, 19.341], [6.438, 9.122, 18.867], [3.437, 7.489, 22.989], [1.375, 2.245, 18.791], [7.601, 7.438, 19.249], [7.589, 4.023, 19.157], [5.6, 0.464, 19.305], [6.284, 9.228, 20.974], [6.244, 7.482, 22.932], [3.931, 4.019, 17.361], [2.426, 7.756, 18.641], [6.239, 3.985, 22.93], [2.285, 5.737, 22.562], [2.455, 3.949, 18.947], [1.032, 2.23, 20.974], [5.331, 5.803, 17.231], [9.108, 3.797, 17.86], [6.283, 5.732, 20.974], [8.05, 1.857, 18.004], [1.034, 5.731, 20.976], [10.408, 3.956, 19.402], [8.702, 3.94, 15.658], [3.432, 0.488, 22.98], [9.005, 2.23, 21.166], [2.51, 0.574, 18.856], [0.994, 7.482, 22.937], [0.99, 0.487, 22.931], [8.247, 9.361, 17.844], [6.552, 5.747, 18.856], [5.083, 7.488, 19.279], [10.122, 0.481, 21.456], [8.863, 2.8, 12.863], [2.748, 0.148, 16.313], [9.032, 7.554, 17.926], [8.685, 0.909, 15.435], [6.199, 1.394, 10.88], [6.343, 4.253, 15.427], [8.816, 6.611, 13.994], [3.368, 8.419, 15.665], [9.914, 7.527, 16.353], [5.554, 0.504, 16.35], [10.448, 2.265, 17.386], [9.28, 2.412, 14.656], [2.226, 6.883, 14.743], [4.02, 4.195, 15.273], [4.374, 9.526, 14.141]]}, "structure_after_r2SCAN": {"cell_angstrom": [10.5, 10.5, 28.0], "elements": "Si O O Si O O Si O O O O O O O O O O O Si Si O Si O O O O Si Si O O Si O O Si Si O Si O Si Si O O O O Si Si O O O O O O O Si Si O O O Si Si Si O O Si O O O Si O O O Si O Hf Hf O Hf O O O Hf O O Hf O O O O O O Hf Hf Hf O O O O Hf O Hf Hf O O Hf Hf O O Hf O Hf Hf O Hf O Hf O Hf O O O O O Hf O O Hf O O O Hf O O O O O O O O O O O Hf O Hf O Ag Ti O Ag Ag O O O Ag O Ti Ag O Ag", "tags": "110110010111001001101111011001000100010100000111100100100011011010001010111222122112212221121211222211121221122221121111221122121121211221221112111111111111111", "positions_angstrom": [[4.126, 9.882, 11.267], [3.568, 6.786, 9.44], [6.627, 9.704, 5.155], [9.733, 2.043, 11.722], [7.608, 6.525, 11.799], [6.718, 4.893, 7.349], [4.509, 2.993, 8.062], [5.906, 2.86, 8.906], [7.6, 8.615, 7.447], [2.963, 2.705, 12.939], [5.138, 5.916, 11.28], [7.605, 9.492, 9.989], [5.556, 5.339, 5.012], [1.045, 4.351, 5.672], [4.291, 9.887, 9.634], [8.348, 3.036, 8.012], [1.243, 9.675, 5.286], [7.268, 4.716, 9.974], [1.024, 6.219, 10.858], [0.204, 8.68, 6.062], [3.878, 8.3, 11.613], [8.867, 9.803, 10.988], [2.856, 0.322, 11.617], [1.108, 7.523, 9.876], [4.457, 6.346, 7.131], [8.656, 0.819, 11.495], [3.784, 6.797, 11.039], [7.862, 9.688, 6.232], [9.864, 2.401, 5.975], [0.91, 4.903, 9.939], [4.021, 10.445, 8.171], [7.293, 3.114, 5.564], [2.915, 6.08, 5.038], [0.876, 3.315, 9.638], [3.371, 5.82, 8.194], [4.822, 3.277, 6.482], [7.117, 3.914, 8.592], [10.211, 9.748, 10.064], [1.555, 5.878, 5.928], [6.628, 6.068, 10.644], [3.652, 4.265, 8.611], [3.831, 10.454, 5.051], [1.917, 5.953, 7.509], [3.85, 1.557, 8.261], [6.113, 4.17, 6.01], [2.194, 1.788, 11.863], [6.527, 7.155, 9.435], [10.266, 6.393, 11.825], [5.406, 10.39, 12.089], [1.891, 1.73, 5.904], [5.171, 9.845, 7.19], [2.094, 2.567, 10.407], [8.015, 0.734, 6.72], [0.844, 2.901, 6.408], [8.954, 7.105, 12.479], [9.223, 9.119, 5.554], [2.683, 10.059, 7.336], [0.941, 3.118, 8.022], [10.495, 8.424, 9.166], [7.654, 8.208, 8.987], [2.395, 0.167, 5.849], [2.441, 6.135, 11.675], [8.976, 8.712, 12.166], [8.362, 2.306, 6.541], [0.639, 1.425, 12.226], [4.749, 7.971, 5.132], [0.517, 7.113, 5.67], [4.431, 6.442, 5.517], [9.125, 7.526, 9.185], [0.293, 8.938, 7.669], [9.988, 2.751, 10.279], [5.069, 9.499, 5.591], [0.672, 5.588, 17.16], [6.818, 2.804, 18.75], [9.923, 0.901, 17.227], [4.292, 9.712, 21.058], [5.409, 7.964, 21.346], [6.774, 0.961, 22.819], [5.889, 3.046, 16.974], [4.29, 6.218, 21.058], [5.407, 0.963, 21.344], [5.9, 9.432, 17.069], [0.93, 2.753, 14.648], [8.073, 9.706, 22.447], [4.292, 2.715, 21.056], [10.896, 7.9, 19.061], [9.542, 6.21, 21.058], [6.818, 2.707, 20.86], [9.217, 0.957, 22.869], [1.428, 5.509, 14.476], [10.247, 6.178, 15.421], [2.824, 9.711, 22.451], [1.872, 6.173, 18.636], [3.968, 4.465, 22.87], [2.976, 3.072, 16.534], [5.583, 4.517, 19.135], [9.217, 4.455, 22.868], [5.407, 4.466, 21.344], [9.222, 7.959, 22.875], [8.069, 2.706, 22.445], [2.654, 3.851, 14.633], [1.08, 10.274, 17.001], [8.728, 6.27, 17.341], [2.821, 2.713, 22.446], [4.501, 7.901, 17.307], [1.525, 4.463, 22.82], [9.544, 9.706, 21.058], [1.889, 9.944, 18.783], [3.254, 6.234, 17.126], [10.661, 7.958, 21.35], [10.657, 4.458, 21.345], [1.572, 9.702, 20.867], [8.072, 6.208, 22.447], [10.88, 0.918, 19.236], [6.927, 9.59, 18.753], [3.973, 7.965, 22.877], [1.889, 2.705, 18.699], [8.098, 7.896, 19.116], [8.087, 4.484, 19.064], [6.096, 0.936, 19.19], [6.82, 9.705, 20.863], [6.78, 7.959, 22.82], [4.414, 4.496, 17.212], [2.934, 8.208, 18.59], [6.775, 4.462, 22.818], [2.821, 6.214, 22.45], [2.971, 4.403, 18.803], [1.568, 2.707, 20.862], [5.81, 6.255, 17.102], [9.606, 4.228, 17.785], [6.82, 6.208, 20.862], [8.545, 2.309, 17.926], [1.57, 6.207, 20.864], [10.942, 4.43, 19.294], [9.179, 4.316, 15.63], [3.968, 0.964, 22.869], [9.541, 2.706, 21.054], [3.024, 1.038, 18.721], [1.53, 7.958, 22.826], [1.526, 0.963, 22.82], [8.738, 9.829, 17.774], [7.048, 6.198, 18.732], [5.6, 7.949, 19.168], [10.658, 0.957, 21.345], [9.097, 2.99, 12.841], [2.952, 0.709, 15.947], [9.522, 8.019, 17.814], [9.194, 1.275, 15.386], [6.306, 1.516, 10.902], [6.78, 4.871, 15.186], [8.923, 6.746, 14.013], [3.744, 8.858, 15.654], [10.287, 7.998, 16.166], [5.714, 0.972, 16.338], [10.953, 2.71, 17.304], [9.703, 2.793, 14.622], [2.606, 7.292, 14.772], [4.427, 4.669, 15.095], [4.767, 9.846, 14.11]]}, "run_times": ["melt and quench of 2 cells with the learned potential PET-MAD, 64 runs (159 atoms): 2,038 to 5,096 s each on 4 vCPUs (AMD EPYC, Intel Xeon).", "r²SCAN relaxation, 122 runs (159 atoms): 91 to 1,051 s each on 16 vCPUs (AMD EPYC, Intel Xeon).", "HSE06 single point, 4 runs (159 atoms): 439 to 852 s each on 16 vCPUs (AMD EPYC, Intel Xeon)."]}